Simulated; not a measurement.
{"fragment": "CH3N(CH)CHCHNCH3", "formula": "C5H9N2", "face": "CoSi(100)", "about": "Part of a network of reactions for the thermal atomic layer deposition of CoSi on itself. The slab was cut from the crystal at rev-vdW-DF2's lattice (a = 4.419 Å), and is 7.5 Å thick, with its lowest 50% of atoms held and Co and Si outermost. In rev-vdW-DF2 it had the lowest surface energy, by only 1 to 3%, of 29 endings of 6 low-index faces that aren't polar, each in its smallest cell, at chemical potentials midway between those of the film's equilibria with its two neighbouring solids. In rev-vdW-DF2's tests of this slab with Cl, CO and an adatom, a finer k-mesh than the energies' moved an energy of adsorption by up to 0.008 eV (0.5%), a wider cell (where the site was the same) by 0.005 eV (0.3%), and more held layers by 0.01 eV (0.7%), where the percentages are of those energies' mean size. The clean slab has no moment in rev-vdW-DF2, but r²SCAN+rVV10 has a magnetic state that is 20 meV an atom lower, which isn't used.", "method": "Plane-wave PAW DFT. rev-vdW-DF2 made the structures and vibrations, from starts that learned potentials proposed, and r²SCAN+rVV10, optB88-vdW and RPBE are single points on those structures. optB88-vdW is close kin to rev-vdW-DF2, so their agreement shows little, and RPBE has no dispersion, so it binds large fragments too weakly. A star marks what is adsorbed. Each fragment is alone in its cell on a clean face, where a film that grows is crowded and rough. Energies are electronic, with no zero-point energy unless they say so. The slab is Co48Si48, with its lowest 48 atoms held, in a cell of 1.17 nm² by 25 Å, with a dipole correction. Its k-mesh is 2×2 shifted for structures and 3×3 for energies, which are extrapolated from a Gaussian smearing of 0.2 eV. Each energy had a search for lower electronic states. rev-vdW-DF2's also tested for a magnet, and the other methods have spin only where it found one. Free molecules and solids were relaxed in rev-vdW-DF2 too, in cells and meshes of their own, and each method has one cutoff for them and the slab. Atoms count as bonded within 1.22 times the sum of their covalent radii plus 0.1 Å, and hollows of different stacking aren't told apart. Wavenumbers are with the slab held still, so by the reduced mass the stretch of a bond to one of its atoms is too low, by up to about half where that atom is much the lighter.", "search": "The learned potential PET-MAD relaxed 112 starts, which were made by docking it at random sites. It then tried 96 changes to the lowest. Another learned potential relaxed 144 more starts. DFT relaxed 5 of the proposed structures.", "known_errors": ["Against 9 binding energies of H, O and small molecules on Ru, Rh and Ir, derived from measurements, the mean absolute error was 0.33 eV (29% of the mean size) in rev-vdW-DF2, 0.49 (43%) in r²SCAN+rVV10, 0.33 (29%) in optB88-vdW and 0.29 (25%) in RPBE. In rev-vdW-DF2, all of them were too strong. RPBE's error is mostly that of NH₃ and two alkanes, which it binds too weakly or not at all. In rev-vdW-DF2, 7 differences between them of over 0.2 eV (0.61 on average) were 25% off, and 100% had the right sign. So rev-vdW-DF2 missed our pass mark (0.2 eV and 25%, with differences under 50% off and 85% right in sign). Trends between faces are barely tested. No measured case had a halogen, a precursor or a large ligand, or was on Mo or a compound.", "A random 75 early fragments were searched again, about three times as hard and from another seed. In rev-vdW-DF2 that found a state over 0.1 eV lower (3% of a mean formation energy) in 6 of them, by at most 0.8 eV. The larger ones among them had had about 50 to 65 starts on PET-MAD, where later ones have 112."], "first_starts_that_became_something_else_on_PET-MAD": {"cyclo[CHCHN(CH3)CHN(CH3)]*": 2}, "formation_energy_eV": {"reaction": "5 CH4(g) + 2 NH3(g) → CH3N(CH)CHCHNCH3* + 8.5 H2(g)", "rev-vdW-DF2": 4.82, "r²SCAN+rVV10": 5.47, "optB88-vdW": 4.71, "RPBE": 7.08, "range": "2.37 eV, 43% of their mean size (0.76 eV without RPBE)", "signs": "agree"}, "in_rev-vdW-DF2": {"bonded": "C to 1 Co; C to 1 Si; N to 1 Co", "bonds_to_the_slab_Å": {"C1–Co(s)": [1.84], "C8–Si(s)": [1.97], "N12–Co(s)": [1.95]}, "own_bonds_Å": {"C1–N3": 1.33, "N3–C4": 1.46, "N3–C8": 1.47, "C8–C10": 1.49, "C10–N12": 1.29, "N12–C13": 1.46}, "bader_charge_e": -0.62, "bader_charges_e": {"C1": 0.34, "N3": -1.1, "C4": 0.33, "C8": -0.21, "C10": 0.62, "N12": -1.11, "C13": 0.31}, "work_function_eV": {"clean": 4.79, "with_it": 3.4}, "d_band_centre_of_the_bonded_atoms_when_clean_eV": -1.05, "largest_move_of_a_slab_atom_Å": 0.16, "poses_and_their_eV_above_it_on_the_structures_mesh": [["C to 1 Co; C to 1 Si; N to 1 Co", 0.0], ["C to 1 Co (×3); N to 1 Co and 1 Si", 0.3], ["C to 1 Co and 1 Si; N to 1 Co (×2); C to 1 Co", 0.47], ["C to 2 Co and 1 Si; N to 1 Co (×2); C to 1 Si", 0.48]], "structure_Å": "C1 0.00 0.00 1.88; H2 0.82 -0.41 2.50; N3 -1.05 0.30 2.66; C4 -1.13 -0.10 4.06; H5 -1.94 -0.83 4.19; H6 -1.33 0.76 4.72; H7 -0.18 -0.56 4.37; C8 -2.22 0.96 2.07; H9 -3.13 0.34 2.26; C10 -2.41 2.31 2.67; H11 -2.22 2.46 3.75; N12 -2.76 3.33 1.97; C13 -2.88 4.61 2.67; H14 -2.18 5.33 2.23; H15 -2.68 4.50 3.75; H16 -3.90 5.01 2.52; Co(s) 0.16 0.06 0.05; Si(s) -2.00 1.11 0.12; Co(s) -3.03 3.26 0.04"}, "run_times": ["a search for a fragment's poses with the learned potential PET-MAD (112 atoms): 1,031 s on 16 vCPUs (AMD EPYC).", "relaxations with a learned potential, and not DFT (112 atoms): 34 s on one shared H100.", "rev-vdW-DF2 relaxation of a slab, 6 runs (96 to 112 atoms): 26 to 201 s each on 16 vCPUs (AMD EPYC, Intel Xeon).", "rev-vdW-DF2 single point on a slab, with a search for lower electronic states, 3 runs (96 to 112 atoms): 18 to 497 s each on 16 vCPUs (AMD EPYC).", "r²SCAN+rVV10 single point on a slab, with a search for lower electronic states, 2 runs (96 to 112 atoms): 173 to 230 s each on 16 vCPUs (AMD EPYC).", "optB88-vdW single point on a slab, with a search for lower electronic states, 2 runs (96 to 112 atoms): 42 to 75 s each on 16 vCPUs (AMD EPYC).", "RPBE single point on a slab, with a search for lower electronic states, 2 runs (96 to 112 atoms): 36 to 80 s each on 16 vCPUs (AMD EPYC).", "rev-vdW-DF2 force constants of an adsorbate by finite differences in the DFT code, 3 runs (112 atoms): 726 to 1,182 s each on 16 vCPUs (AMD EPYC, Intel Xeon)."]}